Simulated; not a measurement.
{"formula": "C17H17ClO4", "space_group": "P-1", "property": "band gap", "method": {"name": "HSE06, without phonons or spin–orbit coupling, but for the values that name the coupling", "program": "dft", "known_error": ""}, "structure": {"cell": {"a": 6.717, "b": 8.732, "c": 12.561, "alpha": 91.7, "beta": 100.66, "gamma": 96.01}, "sites": [["C", "2i", 0.0159, 0.1178, 0.3546], ["C", "2i", 0.0129, 0.8265, 0.0495], ["C", "2i", 0.0271, 0.7125, 0.9725], ["C", "2i", 0.0175, -0.0009, 0.275], ["C", "2i", 0.085, 0.4995, 0.8133], ["C", "2i", 0.1504, 0.901, 0.5839], ["C", "2i", 0.1714, 0.2447, 0.3708], ["C", "2i", 0.1807, 0.3737, 0.4535], ["C", "2i", 0.1701, 0.0032, 0.2118], ["C", "2i", 0.1744, 0.8723, 0.135], ["C", "2i", 0.2043, 0.6397, 0.9819], ["C", "2i", 0.3147, 0.2467, 0.3037], ["C", "2i", 0.318, 0.1305, 0.2242], ["C", "2i", 0.3127, 0.8134, 0.4468], ["C", "2i", 0.3484, 0.7945, 0.1445], ["C", "2i", 0.3643, 0.6789, 0.0699], ["C", "2i", 0.4714, 0.1502, 0.1517], ["H", "2i", 0.0424, 0.4312, 0.4374], ["H", "2i", 0.0633, 0.5429, 0.1683], ["H", "2i", 0.072, 0.6036, 0.7673], ["H", "2i", 0.0999, 0.3194, 0.0936], ["H", "2i", 0.1253, 0.1174, 0.9584], ["H", "2i", 0.1371, 0.4096, 0.7671], ["H", "2i", 0.1909, 0.3307, 0.5348], ["H", "2i", 0.2173, 0.1053, 0.6903], ["H", "2i", 0.3109, 0.4582, 0.453], ["H", "2i", 0.3415, 0.9314, 0.4238], ["H", "2i", 0.2663, 0.7348, 0.3756], ["H", "2i", 0.3735, 0.8549, 0.8035], ["H", "2i", 0.4408, 0.0624, 0.0859], ["H", "2i", 0.4713, 0.264, 0.118], ["H", "2i", 0.4491, 0.7816, 0.4987], ["H", "2i", 0.4745, 0.8272, 0.2113], ["H", "2i", 0.4997, 0.6195, 0.0772], ["O", "2i", 0.1221, 0.1243, 0.7407], ["O", "2i", 0.1443, 0.7971, 0.5038], ["O", "2i", 0.2352, 0.5304, 0.9096], ["O", "2i", 0.2904, 0.0081, 0.6038], ["Cl", "2i", 0.5047, 0.4034, 0.3148]], "relaxed_in": "r²SCAN+rVV10", "starting_structure": "a measured one from the Crystallography Open Database"}, "values": {"band_gap_eV": 3.29, "gap_type": "direct", "valence_top_at": "Γ", "conduction_bottom_at": "Γ", "least_direct_gap_eV": 3.29, "band_gap_with_spin_orbit_eV": 3.29}, "ground_state": {"method": "r²SCAN+rVV10", "program": "dft", "energy_above_hull_meV_per_atom": 198, "band_gap_eV": 2.57, "magnetic_order": "none"}, "notes_on_the_results": {"notes": ["Spin–orbit coupling doesn't change the gap in r²SCAN on this structure, and so is taken not to change HSE06's.", "The remaining notes are on the crystal's structure and ground state.", "Its volume ends 6% smaller and its cell's b ends 9% shorter than in the measured structure from which it began. The calculation leaves out thermal and zero-point expansion."]}, "run_times": {"this_property": ["HSE06 single point with band energies (78 atoms, 12 k-points, bands at 6 k-points): 37 s on 32 vCPUs (Intel Xeon).", "r²SCAN single point, 2 runs (78 atoms): 14 s (18 k-points) and 41 s (72 k-points) on 16 vCPUs (Intel Xeon).", "r²SCAN single point with band energies, 2 runs (78 atoms, 18 k-points): 30 s (bands at 30 k-points) and 59 s (bands at 85 k-points) on 16 vCPUs (Intel Xeon).", "r²SCAN+SOC single point with band energies (78 atoms, 18 k-points, with a search for the band edges over many further k-points): 49 s on 16 vCPUs (Intel Xeon).", "Together these used 71 vCPU-minutes.", "Of these, the runs added for a study of the band edges with spin–orbit coupling (methods run: r²SCAN, r²SCAN+SOC) used 51 vCPU-minutes.", "A calculation may also rest on runs that weren't added for it."]}}